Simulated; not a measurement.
{"formula": "Ta3Te4", "space_group": "C2/m", "property": "surface energy and work function", "of": {"face": "(1 0 0)", "terminations": ["Te, with Ta at 1.92 Å beneath it as cut", "Te, with Ta at 2.00 Å beneath it as cut"]}, "method": {"name": "r²SCAN on a slab", "program": "dft", "known_error": "In our r²SCAN tests on four faces of Fe and Ni, work functions were 0.25 to 1.0 eV too low, and Fe's mean surface energy matched measurement; other magnets' are untested."}, "notes": ["The surface stress is rough: in our test on one face of a metal, it went from 0.8 to 1.9 N/m with the mesh and the thickness.", "The moments are sizes, for each element's outermost atoms, however deep those lie. Each is within a sphere whose radius is about 0.4 of its atom's shortest bond, so a change in that bond at the face changes the value by that alone.", "The cut isn't flat, but goes round some atoms.", "The cut breaks 16.2 Ta–Te (2.77 to 3.13 Å) and 4.1 Ta–Ta (3.57 Å) bonds per nm², for the two new faces together.", "The slab's two sides differ, so its energy and stress are their means, and any pair of numbers is in the order of the terminations.", "The slab is bare and stoichiometric. A learned potential (PET-OMat) chose its cut and starting positions, from which r²SCAN relaxed it, with its middle held. A reconstruction may have been missed, and no other thickness was tried.", "The values leave out spin–orbit coupling.", "The remaining notes are on the crystal's structure and ground state.", "The magnetic orders were compared without spin–orbit coupling, which is strong on Ta, and can change which is lowest."], "caution": "Some of these results are doubtful; see the notes after them.", "structure": {"cell": {"a": 15.066, "b": 3.621, "c": 6.814, "beta": 114.56}, "sites": [["Ta", "2a", 0, 0, 0], ["Ta", "4i", 0.2551, 0, 0.3374], ["Te", "4i", 0.0987, 0, 0.4463], ["Te", "4i", 0.3598, 0, 0.026]], "relaxed_in": "r²SCAN", "starting_structure": "a guess, made by putting other elements into a known structure and scaling its cell", "slab": {"atoms": 28, "thickness_A": 13.7, "surface_cell": {"a": 6.81, "b": 7.24, "gamma": 90.0}}}, "values": {"mean_surface_energy_J_per_m2": 0.77, "work_function_eV": [4.84, 4.49], "mean_tensile_surface_stress_averaged_over_directions_N_per_m": 0.1, "outer_atoms_move_out_from_slab_middle_A": [{"Te": -0.17}, {"Te": -0.01}], "moment_within_spheres_of_topmost_atoms_μB": [{"Ta": 0.65}, {"Ta": 0.01}], "their_moment_within_spheres_in_the_crystal_μB": [{"Ta": 0.6}, {"Ta": 0.0}]}, "ground_state": {"method": "r²SCAN", "program": "dft", "energy_above_hull_meV_per_atom": 140, "magnetic_order": "antiferromagnetic"}, "notes_on_the_results": {"notes": ["Relaxing moves Te atoms by up to 1.3 Å, so the values are of a face that has rearranged, and may no longer end as it was cut.", "The final run leaves forces of up to 0.23 eV/Å, so the slab isn't fully relaxed.", "The final run lies 0.02 J/m² below the end of the relaxation, so it may be in another state of its spins or orbitals, in which the atoms weren't relaxed.", "Relaxed in a learned potential, the crystal itself gains a little by distorting, which may have lowered this surface energy by up to 0.05 J/m².", "The slab was started in the crystal's magnetic order, and no other was tried, but the spins of some Ta atoms near a face turned over.", "Another cut of this face, which the learned potential puts about as low or lower, wasn't calculated to the end or failed a check.", "The remaining notes are on the crystal's structure and ground state.", "Another structure of this formula, one built by analogy with a form of Nb₃Te₄, in space group P6_3/m, lies 78 meV per atom below the crystal.", "Only some starts reach its moments, and DFT often gives such a metal moments that the real one lacks, so this one's may not be real."]}, "run_times": {"this_property": ["The learned potential PET-OMat, first guess at the structure, which DFT may not use (14 atoms): 11 s on 4 vCPUs (AMD EPYC).", "The learned potential PET-OMat, screening and relaxations of candidate slabs, 4 runs (at most 96 atoms): from 82 s (1 face) to 6.8 min (15 faces) on 16 vCPUs, summing to 13 min.", "r²SCAN relaxation in a fixed cell, 6 runs (spin-polarised, cell with vacuum): from 2.4 min (28 atoms, 30 k-points, 6 steps) to 55 min (56 atoms, 16 k-points, 42 steps) on 16 vCPUs (AMD EPYC), summing to 93 min.", "r²SCAN single point, 9 runs: from 68 s (14 atoms, 616 k-points, spin-polarised) to 11 min (70 atoms, 24 k-points, spin-polarised, cell with vacuum) on 16 vCPUs (AMD EPYC), summing to 37 min.", "Together these used 38 vCPU-hours.", "These runs were for 5 cuts of its faces together."]}}